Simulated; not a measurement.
{"pair": "Fe–Ta", "atomic_numbers": [26, 73], "series": ["Short-range repulsion between Fe and another atom", "Short-range repulsion between Ta and another atom"], "about": "The energy of two neutral atoms as they're pushed together, over that of the separate atoms in the same method. It sets how an ion scatters and slows in plasma etching, sputtering and implantation. Each value is that of the lowest electronic state found with the nuclei at rest. A real collision can be too fast to stay in that state, and can eject electrons, and in a solid the neighbours change the last few eV.", "method": "All-electron calculations in PySCF, spin-unrestricted, with scalar relativity (spin-free X2C), Gaussian nuclei, density fitting and no spin–orbit coupling. The basis is Dyall's uncontracted all-electron triple-zeta one, to which we added even-tempered diffuse functions, and d and f functions in its gaps. It has no counterpoise correction. Of the functionals, r²SCAN is the main one, and only ωB97M-V has a term for dispersion.", "search": "At each distance r²SCAN searched the spins and the numbers of filled σ, π, δ and φ orbitals, in the like double-zeta basis, with real orbitals and the symmetry C2v. It moved one electron at a time, tried the neighbouring distances' configurations and orbitals, and tried opposite spins on the two atoms. The other methods ranked up to twelve of its configurations within 2 eV of its lowest, in that basis. Its own lowest few and each of theirs were then run in the triple-zeta basis, where each method gives its lowest. They all start from r²SCAN's orbitals, so they can miss a state that it puts higher or lacks, as where Hartree–Fock would part the two spins further, or slide into another of the same symmetry. No solution's stability was tested, so one may be a saddle point, and too high. For each free atom, up to eight within 2 eV were run in every method. A d-block atom was also run from every high-spin filling of its s and d orbitals, and of their hybrids. Under about 100 eV, Hartree–Fock then made a like search of its own for the pair, and gives the lower of its two results. MP2 and CCSD(T) weren't run on that search's states.", "correlated_methods": "CCSD(T) is unrestricted MP2 in the triple-zeta basis, plus the difference between CCSD(T) and MP2 in the double-zeta one, without its highest empty orbitals. For the pair it's the lowest over the configurations that are lowest in r²SCAN, ωB97M-V or MP2. A run with an amplitude over 0.6 has broken down, and isn't counted, for the pair or for an atom. CCSD(T) also needs the same Hartree–Fock determinant in both bases. So under 100 eV it isn't given where a jump in the difference between their MP2 correlation energies suggests otherwise, as at about 0.2% of points. MP2 and CCSD(T) correlate the outer 33 of the 99 electrons, and are given only at distances where a gap still lies between those and the rest. In MP2 tests of four heavy pairs that freeze shallow shells, that raised the repulsion by up to 4% at 20 to 110 eV, and by up to 16% at a few eV.", "formulas": "ZBL, Kr–C and Molière aren't calculations of this pair. They're the general screened Coulomb formulas that simulators of sputtering and implantation use, with the last two on Firsov's screening length, as in SDTrimSP's manual (Mutzke et al., report IPP 2019-02).", "numerical_checks": "A sample of 89 pairs was searched again, about twice as widely. Atoms with open d shells are the hardest to search, and there is one such atom in 39 of those pairs, and two in 14. Of the sample's 1845 distances, the second search was over 0.05 eV lower at 5 (at worst by 0.08 eV, for Mg–La at 2.2 Å, or 4% of its energy of 2.11 eV), and the first at 4 (at worst by 0.12 eV, for Br–Zr at 2 Å, or 7.1% of its energy of -1.67 eV). At 24 test geometries of 12 pairs, a much finer grid, exact integrals on the same density, and dropping fewer nearly dependent functions each moved r²SCAN's repulsion by at most 0.004 eV, and at most 0.7%.", "lab_check": "This sort of pair hasn't been checked against measurements, which we have only for pairs of noble gases. Pairs of noble gases missed our check against 26 curves of 14 pairs, which were fitted to the scattering of fast beams between 1954 and 1974, and mostly come from one review (Leonas, Sov. Phys. Usp. 15, 266 (1973)). At the middles of those curves, from 0.4 to 78 eV, r²SCAN's closest approach is off by a mean 5.4% (the mark was 5%, the signed mean is +3.7% and the worst 13%), CCSD(T)'s by 5.4% and the ZBL formula's by 9.7%. In its changes between pairs, of a mean 0.61 Å, r²SCAN is off by 21% (the mark was a third), with the right sign in 219 of the 222 over 0.1 Å.", "doubts": ["All the methods lack spin–orbit coupling, which is strong in Ta. In rough tests of six pairs with W, Pt, Pb or Bi (smeared r²SCAN without spin, in the double-zeta basis), it raised the repulsion by 8 to 48% at 2 to 5 eV, and moved it by up to 5% near 35 eV, and by at most 0.6% over 200 eV. So the last few eV are probably too low, and the free atom's spin needn't be the real one's.", "Some of these results are doubtful; see the notes after them."], "free_atoms_in_r²SCAN": {"Fe": {"spin": 4, "highest_filled_level_eV": -4.53}, "Ta": {"spin": 3, "highest_filled_level_eV": -4.72}}, "energies_eV": [{"distance_Å": 0.3, "r²SCAN": 10391.9, "LDA": 10372.8, "PBE0": 10387.1, "ωB97M-V": 10392.3, "Hartree–Fock": 10393.1, "ZBL": 11353.1, "Kr–C": 10530.5, "Molière": 11270.6}, {"distance_Å": 0.35, "r²SCAN": 6887.1, "LDA": 6871.1, "PBE0": 6883.4, "ωB97M-V": 6888.0, "Hartree–Fock": 6889.3, "MP2": 6892.5, "CCSD(T)": 6892.3, "ZBL": 7588.9, "Kr–C": 7009.2, "Molière": 7858.8}, {"distance_Å": 0.4, "r²SCAN": 4650.9, "LDA": 4638.3, "PBE0": 4648.6, "ωB97M-V": 4651.9, "Hartree–Fock": 4653.1, "MP2": 4654.7, "CCSD(T)": 4654.8, "ZBL": 5251.4, "Kr–C": 4819.0, "Molière": 5648.5}, {"distance_Å": 0.45, "r²SCAN": 3226.8, "LDA": 3216.2, "PBE0": 3225.1, "ωB97M-V": 3227.7, "Hartree–Fock": 3229.5, "ZBL": 3735.8, "Kr–C": 3401.1, "Molière": 4148.2}, {"distance_Å": 0.5, "r²SCAN": 2302.3, "LDA": 2293.2, "PBE0": 2301.2, "ωB97M-V": 2303.7, "Hartree–Fock": 2305.8, "ZBL": 2718.0, "Kr–C": 2453.1, "Molière": 3095.0}, {"distance_Å": 0.6, "r²SCAN": 1235.4, "LDA": 1228.5, "PBE0": 1235.1, "ωB97M-V": 1237.3, "Hartree–Fock": 1241.0, "ZBL": 1516.1, "Kr–C": 1344.3, "Molière": 1781.6}, {"distance_Å": 0.7, "r²SCAN": 672.5, "LDA": 667.1, "PBE0": 672.9, "ωB97M-V": 674.7, "Hartree–Fock": 679.5, "ZBL": 891.3, "Kr–C": 776.8, "Molière": 1057.9}, {"distance_Å": 0.8, "r²SCAN": 369.7, "LDA": 365.2, "PBE0": 370.2, "ωB97M-V": 371.5, "Hartree–Fock": 376.5, "MP2": 368.0, "CCSD(T)": 370.5, "ZBL": 544.9, "Kr–C": 466.5, "Molière": 641.9}, {"distance_Å": 0.9, "r²SCAN": 208.4, "LDA": 204.5, "PBE0": 209.0, "ωB97M-V": 210.1, "Hartree–Fock": 215.7, "MP2": 205.9, "CCSD(T)": 208.9, "ZBL": 343.5, "Kr–C": 288.2, "Molière": 395.8}, {"distance_Å": 1.0, "r²SCAN": 119.4, "LDA": 115.8, "PBE0": 120.2, "ωB97M-V": 121.1, "Hartree–Fock": 127.6, "MP2": 116.2, "CCSD(T)": 119.9, "ZBL": 222.2, "Kr–C": 181.8, "Molière": 247.1}, {"distance_Å": 1.1, "r²SCAN": 68.05, "LDA": 64.52, "PBE0": 68.98, "ωB97M-V": 69.8, "Hartree–Fock": 77.26, "MP2": 64.06, "CCSD(T)": 68.64, "ZBL": 146.9, "Kr–C": 116.5, "Molière": 155.9}, {"distance_Å": 1.2, "r²SCAN": 37.68, "LDA": 34.17, "PBE0": 38.77, "ωB97M-V": 39.51, "Hartree–Fock": 47.92, "MP2": 32.56, "CCSD(T)": 38.3, "ZBL": 99.08, "Kr–C": 75.59, "Molière": 99.12}, {"distance_Å": 1.3, "r²SCAN": 19.62, "LDA": 16.03, "PBE0": 20.81, "ωB97M-V": 21.51, "Hartree–Fock": 30.92, "MP2": 13.32, "CCSD(T)": 20.22, "ZBL": 68.04, "Kr–C": 49.5, "Molière": 63.48}, {"distance_Å": 1.4, "r²SCAN": 9.02, "LDA": 5.481, "PBE0": 10.4, "ωB97M-V": 11.12, "Hartree–Fock": 20.51, "MP2": 1.884, "CCSD(T)": 9.751, "ZBL": 47.5, "Kr–C": 32.66, "Molière": 40.89}, {"distance_Å": 1.5, "r²SCAN": 3.047, "LDA": -0.458, "PBE0": 4.585, "ωB97M-V": 5.353, "Hartree–Fock": 14.12, "MP2": -3.978, "CCSD(T)": 3.958, "ZBL": 33.66, "Kr–C": 21.68, "Molière": 26.48}, {"distance_Å": 1.6, "r²SCAN": -0.152, "LDA": -3.636, "PBE0": 1.524, "ωB97M-V": 2.355, "Hartree–Fock": 10.07, "MP2": -4.948, "CCSD(T)": 0.874, "ZBL": 24.18, "Kr–C": 14.47, "Molière": 17.22}, {"distance_Å": 1.8, "r²SCAN": -2.427, "LDA": -5.768, "PBE0": -0.889, "ωB97M-V": -0.023, "Hartree–Fock": 5.33, "MP2": -4.525, "CCSD(T)": -1.837, "ZBL": 12.93, "Kr–C": 6.521, "Molière": 7.368}], "closest_approach": {"about": "The turning point of a head-on collision with that energy in the centre-of-mass frame, by interpolating each method's energies.", "values": [{"energy_eV": 1, "distance_Å": {"r²SCAN": 1.555, "LDA": 1.469, "PBE0": 1.626, "ωB97M-V": 1.661, "MP2": 1.411, "CCSD(T)": 1.594, "ZBL": 2.746, "Kr–C": 2.283, "Molière": 2.281}, "formulas'_errors_in_%_of_r²SCAN's_distance": {"ZBL": 76.6, "Kr–C": 46.9, "Molière": 46.8}, "of_the_methods_but_Hartree–Fock": {"spread_in_%_of_r²SCAN's_distance": 16.1, "against_ZBL": "all stop the atoms closer together"}}, {"energy_eV": 3, "distance_Å": {"r²SCAN": 1.501, "LDA": 1.435, "PBE0": 1.544, "ωB97M-V": 1.576, "MP2": 1.387, "CCSD(T)": 1.525, "ZBL": 2.318, "Kr–C": 1.998, "Molière": 2.015}, "formulas'_errors_in_%_of_r²SCAN's_distance": {"ZBL": 54.4, "Kr–C": 33.1, "Molière": 34.2}, "of_the_methods_but_Hartree–Fock": {"spread_in_%_of_r²SCAN's_distance": 12.6, "against_ZBL": "all stop the atoms closer together"}}, {"energy_eV": 10, "distance_Å": {"r²SCAN": 1.388, "LDA": 1.35, "PBE0": 1.405, "ωB97M-V": 1.415, "Hartree–Fock": 1.602, "MP2": 1.324, "CCSD(T)": 1.397, "ZBL": 1.886, "Kr–C": 1.692, "Molière": 1.728}, "formulas'_errors_in_%_of_r²SCAN's_distance": {"ZBL": 35.9, "Kr–C": 21.9, "Molière": 24.5}, "of_the_methods_but_Hartree–Fock": {"spread_in_%_of_r²SCAN's_distance": 6.6, "against_ZBL": "all stop the atoms closer together"}}, {"energy_eV": 30, "distance_Å": {"r²SCAN": 1.236, "LDA": 1.219, "PBE0": 1.242, "ωB97M-V": 1.246, "Hartree–Fock": 1.307, "MP2": 1.211, "CCSD(T)": 1.239, "ZBL": 1.534, "Kr–C": 1.421, "Molière": 1.471}, "formulas'_errors_in_%_of_r²SCAN's_distance": {"ZBL": 24.1, "Kr–C": 14.9, "Molière": 19.0}, "of_the_methods_but_Hartree–Fock": {"spread_in_%_of_r²SCAN's_distance": 2.9, "against_ZBL": "all stop the atoms closer together"}}, {"energy_eV": 100, "distance_Å": {"r²SCAN": 1.032, "LDA": 1.025, "PBE0": 1.033, "ωB97M-V": 1.035, "Hartree–Fock": 1.048, "MP2": 1.026, "CCSD(T)": 1.033, "ZBL": 1.198, "Kr–C": 1.135, "Molière": 1.198}, "formulas'_errors_in_%_of_r²SCAN's_distance": {"ZBL": 16.1, "Kr–C": 10.0, "Molière": 16.1}, "of_the_methods_but_Hartree–Fock": {"spread_in_%_of_r²SCAN's_distance": 0.9, "against_ZBL": "all stop the atoms closer together"}}, {"energy_eV": 300, "distance_Å": {"r²SCAN": 0.836, "LDA": 0.834, "PBE0": 0.836, "ωB97M-V": 0.837, "Hartree–Fock": 0.84, "MP2": 0.836, "CCSD(T)": 0.837, "ZBL": 0.93, "Kr–C": 0.891, "Molière": 0.959}, "formulas'_errors_in_%_of_r²SCAN's_distance": {"ZBL": 11.3, "Kr–C": 6.6, "Molière": 14.7}, "of_the_methods_but_Hartree–Fock": {"spread_in_%_of_r²SCAN's_distance": 0.5, "against_ZBL": "all stop the atoms closer together"}}, {"energy_eV": 1000, "distance_Å": {"r²SCAN": 0.635, "LDA": 0.634, "PBE0": 0.635, "ωB97M-V": 0.635, "Hartree–Fock": 0.636, "ZBL": 0.678, "Kr–C": 0.653, "Molière": 0.711}, "formulas'_errors_in_%_of_r²SCAN's_distance": {"ZBL": 6.8, "Kr–C": 2.9, "Molière": 12.1}, "of_the_methods_but_Hartree–Fock": {"spread_in_%_of_r²SCAN's_distance": 0.2, "against_ZBL": "all stop the atoms closer together"}}, {"energy_eV": 3000, "distance_Å": {"r²SCAN": 0.4605, "LDA": 0.46, "PBE0": 0.4604, "ωB97M-V": 0.4606, "Hartree–Fock": 0.4606, "ZBL": 0.4841, "Kr–C": 0.4688, "Molière": 0.505}, "formulas'_errors_in_%_of_r²SCAN's_distance": {"ZBL": 5.1, "Kr–C": 1.8, "Molière": 9.8}, "of_the_methods_but_Hartree–Fock": {"spread_in_%_of_r²SCAN's_distance": 0.1, "against_ZBL": "all stop the atoms closer together"}}]}, "momentum_transfer_cross_section": {"about": "The classical scattering integral of 1 − cos θ over the impact area, at that energy in the centre-of-mass frame, by our own quadrature. A calculated curve counts only where it's positive, so the pair's attraction is left out. The nuclear stopping is the energy that the moving atom loses to one at rest, integrated over the impact area, and so is that area times half its loss in a head-on collision. It's for the elements' mean masses, and leaves out electronic stopping.", "values": [{"energy_eV": 100, "area_Å²": {"r²SCAN": 3.78, "LDA": 3.73, "PBE0": 3.79, "ωB97M-V": 3.8, "MP2": 3.74, "CCSD(T)": 3.79, "ZBL": 5.22, "Kr–C": 4.64, "Molière": 5.1}, "formulas'_errors_in_%_of_r²SCAN's_area": {"ZBL": 38.1, "Kr–C": 22.7, "Molière": 34.8}, "nuclear_stopping": {"Fe on Ta": {"energy_in_the_laboratory_eV": 131, "eV_Å²": {"r²SCAN": 178.0, "ZBL": 246.0}}, "Ta on Fe": {"energy_in_the_laboratory_eV": 424, "eV_Å²": {"r²SCAN": 578.0, "ZBL": 798.0}}}}, {"energy_eV": 300, "area_Å²": {"r²SCAN": 2.55, "LDA": 2.53, "PBE0": 2.55, "ωB97M-V": 2.55, "MP2": 2.55, "CCSD(T)": 2.55, "ZBL": 3.22, "Kr–C": 2.95, "Molière": 3.36}, "formulas'_errors_in_%_of_r²SCAN's_area": {"ZBL": 26.5, "Kr–C": 15.6, "Molière": 31.8}, "nuclear_stopping": {"Fe on Ta": {"energy_in_the_laboratory_eV": 393, "eV_Å²": {"r²SCAN": 361.0, "ZBL": 456.0}}, "Ta on Fe": {"energy_in_the_laboratory_eV": 1272, "eV_Å²": {"r²SCAN": 1170.0, "ZBL": 1480.0}}}}, {"energy_eV": 1000, "area_Å²": {"r²SCAN": 1.52, "LDA": 1.51, "PBE0": 1.52, "ωB97M-V": 1.52, "ZBL": 1.77, "Kr–C": 1.64, "Molière": 1.93}, "formulas'_errors_in_%_of_r²SCAN's_area": {"ZBL": 16.7, "Kr–C": 8.2, "Molière": 27.6}, "nuclear_stopping": {"Fe on Ta": {"energy_in_the_laboratory_eV": 1309, "eV_Å²": {"r²SCAN": 715.0, "ZBL": 835.0}}, "Ta on Fe": {"energy_in_the_laboratory_eV": 4240, "eV_Å²": {"r²SCAN": 2320.0, "ZBL": 2700.0}}}}, {"energy_eV": 3000, "area_Å²": {"r²SCAN": 0.845, "LDA": 0.844, "PBE0": 0.845, "ωB97M-V": 0.846, "ZBL": 0.941, "Kr–C": 0.879, "Molière": 1.04}, "formulas'_errors_in_%_of_r²SCAN's_area": {"ZBL": 11.3, "Kr–C": 4.0, "Molière": 22.9}, "nuclear_stopping": {"Fe on Ta": {"energy_in_the_laboratory_eV": 3926, "eV_Å²": {"r²SCAN": 1200.0, "ZBL": 1330.0}}, "Ta on Fe": {"energy_in_the_laboratory_eV": 12721, "eV_Å²": {"r²SCAN": 3880.0, "ZBL": 4310.0}}}}]}, "electronic_states": {"about": "In r²SCAN. The screening is the energy as a share of the bare nuclei's repulsion. The spin is the excess of electrons with one spin over those with the other, or 2S. Where S² is well over S(S + 1), the determinant mixes several spin states, and its spin needn't be the true ground state's. Other methods' spins are given where their lowest configuration's differs. A dipole is positive if the second atom's end is. The next configuration's energy is over the lowest's, and is given only where one that was run lies within 1 eV. It has to differ in its numbers of σ, π, δ or φ electrons, or of doubly filled orbitals.", "values": [{"distance_Å": 0.3, "screening": 0.114, "electrons": "35 σ, 42 π, 18 δ, 4 φ", "spin": 5, "S²": 8.76, "highest_filled_level_eV": -5.12, "dipole_D": -0.16, "next_configuration_eV": 0.74, "starts_tried": 16}, {"distance_Å": 0.35, "screening": 0.0882, "electrons": "35 σ, 42 π, 18 δ, 4 φ", "spin": 5, "S²": 8.76, "highest_filled_level_eV": -6.76, "dipole_D": 0.99, "starts_tried": 19}, {"distance_Å": 0.4, "screening": 0.0681, "electrons": "35 σ, 42 π, 18 δ, 4 φ", "spin": 5, "S²": 8.77, "highest_filled_level_eV": -5.51, "dipole_D": -0.36, "spin_in_other_methods": {"LDA": 3, "ωB97M-V": 3, "MP2": 3, "CCSD(T)": 3}, "next_configuration_eV": 0.38, "starts_tried": 22}, {"distance_Å": 0.45, "screening": 0.0531, "electrons": "36 σ, 41 π, 18 δ, 4 φ", "spin": 3, "S²": 3.78, "highest_filled_level_eV": -4.24, "dipole_D": -1.5, "next_configuration_eV": 0.17, "starts_tried": 22}, {"distance_Å": 0.5, "screening": 0.0421, "electrons": "37 σ, 40 π, 18 δ, 4 φ", "spin": 3, "S²": 3.76, "highest_filled_level_eV": -4.28, "dipole_D": 0.02, "next_configuration_eV": 0.0, "starts_tried": 28}, {"distance_Å": 0.6, "screening": 0.0271, "electrons": "37 σ, 42 π, 16 δ, 4 φ", "spin": 3, "S²": 3.75, "highest_filled_level_eV": -3.5, "dipole_D": 4.45, "next_configuration_eV": 0.07, "starts_tried": 21}, {"distance_Å": 0.7, "screening": 0.0172, "electrons": "37 σ, 42 π, 16 δ, 4 φ", "spin": 3, "S²": 3.75, "highest_filled_level_eV": -3.7, "dipole_D": 2.62, "spin_in_other_methods": {"LDA": 1, "ωB97M-V": 1}, "next_configuration_eV": 0.29, "starts_tried": 20}, {"distance_Å": 0.8, "screening": 0.0108, "electrons": "38 σ, 41 π, 16 δ, 4 φ", "spin": 1, "S²": 0.91, "highest_filled_level_eV": -3.59, "dipole_D": 0.63, "next_configuration_eV": 0.49, "starts_tried": 15}, {"distance_Å": 0.9, "screening": 0.00686, "electrons": "38 σ, 41 π, 16 δ, 4 φ", "spin": 1, "S²": 0.86, "highest_filled_level_eV": -3.47, "dipole_D": 0.69, "next_configuration_eV": 0.62, "starts_tried": 14}, {"distance_Å": 1.0, "screening": 0.00437, "electrons": "38 σ, 41 π, 16 δ, 4 φ", "spin": 1, "S²": 0.88, "highest_filled_level_eV": -3.44, "dipole_D": 0.7, "next_configuration_eV": 0.5, "starts_tried": 14}, {"distance_Å": 1.1, "screening": 0.00274, "electrons": "38 σ, 41 π, 16 δ, 4 φ", "spin": 1, "S²": 0.91, "highest_filled_level_eV": -3.38, "dipole_D": 0.68, "next_configuration_eV": 0.33, "starts_tried": 18}, {"distance_Å": 1.2, "screening": 0.00165, "electrons": "38 σ, 41 π, 16 δ, 4 φ", "spin": 1, "S²": 0.91, "highest_filled_level_eV": -3.28, "dipole_D": 0.65, "next_configuration_eV": 0.11, "starts_tried": 41}, {"distance_Å": 1.3, "screening": 0.000933, "electrons": "39 σ, 40 π, 16 δ, 4 φ", "spin": 1, "S²": 0.76, "highest_filled_level_eV": -3.44, "dipole_D": 0.27, "next_configuration_eV": 0.13, "starts_tried": 42}, {"distance_Å": 1.4, "screening": 0.000462, "electrons": "39 σ, 40 π, 16 δ, 4 φ", "spin": 1, "S²": 0.76, "highest_filled_level_eV": -3.48, "dipole_D": 0.51, "next_configuration_eV": 0.36, "starts_tried": 42}, {"distance_Å": 1.5, "screening": 0.000167, "electrons": "39 σ, 40 π, 16 δ, 4 φ", "spin": 1, "S²": 0.76, "highest_filled_level_eV": -3.54, "dipole_D": 0.77, "next_configuration_eV": 0.46, "starts_tried": 32}, {"distance_Å": 1.6, "screening": -8.92e-06, "electrons": "39 σ, 40 π, 16 δ, 4 φ", "spin": 1, "S²": 0.76, "highest_filled_level_eV": -3.6, "dipole_D": 0.99, "next_configuration_eV": 0.4, "starts_tried": 32}, {"distance_Å": 1.8, "screening": -0.00016, "electrons": "39 σ, 40 π, 16 δ, 4 φ", "spin": 1, "S²": 1.49, "highest_filled_level_eV": -3.75, "dipole_D": 0.67, "next_configuration_eV": 0.38, "starts_tried": 39}]}, "convergence_with_the_basis": [{"distance_Å": 0.45, "r²SCAN_eV": {"double_zeta": 3267.0, "triple_zeta": 3226.8, "quadruple_zeta": 3223.1}, "triple_over_quadruple_in_%": 0.1}, {"distance_Å": 0.8, "r²SCAN_eV": {"double_zeta": 377.1, "triple_zeta": 369.7, "quadruple_zeta": 368.7}, "triple_over_quadruple_in_%": 0.3}, {"distance_Å": 1.2, "r²SCAN_eV": {"double_zeta": 38.55, "triple_zeta": 37.68, "quadruple_zeta": 37.41}, "triple_over_quadruple_in_%": 0.7}, {"distance_Å": 1.5, "r²SCAN_eV": {"double_zeta": 3.188, "triple_zeta": 3.047, "quadruple_zeta": 2.955}, "triple_over_quadruple_in_%": 3.1}], "against_VASP": {"about": "How close VASP's PAW files can come. These are other runs than those above: r²SCAN without spin and with Fermi smearing of 0.3 eV, for the pair and its atoms, so that both codes treat spin and occupations alike. The values are free energies. VASP had its PBE-made files, a cubic box of 11 Å and the stated cutoff. Its error is against PySCF with all electrons, and includes those of its frozen cores, its overlapping spheres, its cutoff and its box, and that of PySCF's basis. The box's reached 3.5% in tests with Cs, at 3 eV. VASP's error is given as a percentage only where the all-electron repulsion is over 3 eV. A null is a run that didn't converge or finish, as VASP's may not where its spheres overlap far.", "values": [{"distance_Å": 1.0, "all_electrons_eV": 115.3, "VASP_eV": {"Fe and Ta at 400 eV": 33.13, "Fe_pv and Ta_pv at 400 eV": 161.0, "Fe_sv_GW and Ta_sv_GW at 900 eV": 135.9}, "error_in_%": {"Fe and Ta at 400 eV": -71.3, "Fe_pv and Ta_pv at 400 eV": 39.6, "Fe_sv_GW and Ta_sv_GW at 900 eV": 17.9}}, {"distance_Å": 1.1, "all_electrons_eV": 63.94, "VASP_eV": {"Fe and Ta at 400 eV": 14.21, "Fe_pv and Ta_pv at 400 eV": 93.52, "Fe_sv_GW and Ta_sv_GW at 900 eV": 74.33}, "error_in_%": {"Fe and Ta at 400 eV": -77.8, "Fe_pv and Ta_pv at 400 eV": 46.3, "Fe_sv_GW and Ta_sv_GW at 900 eV": 16.2}}, {"distance_Å": 1.2, "all_electrons_eV": 33.51, "VASP_eV": {"Fe and Ta at 400 eV": 3.318, "Fe_pv and Ta_pv at 400 eV": 50.7, "Fe_sv_GW and Ta_sv_GW at 900 eV": 37.77}, "error_in_%": {"Fe and Ta at 400 eV": -90.1, "Fe_pv and Ta_pv at 400 eV": 51.3, "Fe_sv_GW and Ta_sv_GW at 900 eV": 12.7}}, {"distance_Å": 1.3, "all_electrons_eV": 15.43, "VASP_eV": {"Fe and Ta at 400 eV": -2.676, "Fe_pv and Ta_pv at 400 eV": 24.67, "Fe_sv_GW and Ta_sv_GW at 900 eV": 16.87}, "error_in_%": {"Fe and Ta at 400 eV": -117.3, "Fe_pv and Ta_pv at 400 eV": 59.9, "Fe_sv_GW and Ta_sv_GW at 900 eV": 9.3}}, {"distance_Å": 1.4, "all_electrons_eV": 4.89, "VASP_eV": {"Fe and Ta at 400 eV": -5.898, "Fe_pv and Ta_pv at 400 eV": 9.564, "Fe_sv_GW and Ta_sv_GW at 900 eV": 5.311}, "error_in_%": {"Fe and Ta at 400 eV": -220.6, "Fe_pv and Ta_pv at 400 eV": 95.6, "Fe_sv_GW and Ta_sv_GW at 900 eV": 8.6}}, {"distance_Å": 1.5, "all_electrons_eV": -1.062, "VASP_eV": {"Fe and Ta at 400 eV": -7.376, "Fe_pv and Ta_pv at 400 eV": 1.222, "Fe_sv_GW and Ta_sv_GW at 900 eV": -0.925}}, {"distance_Å": 1.6, "all_electrons_eV": -4.253, "VASP_eV": {"Fe and Ta at 400 eV": -7.848, "Fe_pv and Ta_pv at 400 eV": -3.128, "Fe_sv_GW and Ta_sv_GW at 900 eV": -4.187}}, {"distance_Å": 1.8, "all_electrons_eV": null, "VASP_eV": {"Fe and Ta at 400 eV": -7.463, "Fe_pv and Ta_pv at 400 eV": -6.059, "Fe_sv_GW and Ta_sv_GW at 900 eV": -6.373}}, {"distance_Å": 2.0, "all_electrons_eV": -6.162, "VASP_eV": {"Fe and Ta at 400 eV": -6.431, "Fe_pv and Ta_pv at 400 eV": -6.03, "Fe_sv_GW and Ta_sv_GW at 900 eV": -6.144}}, {"distance_Å": 2.2, "all_electrons_eV": -5.242, "VASP_eV": {"Fe and Ta at 400 eV": -5.284, "Fe_pv and Ta_pv at 400 eV": -5.174, "Fe_sv_GW and Ta_sv_GW at 900 eV": -5.219}}]}, "notes_on_the_results": {"doubts": ["At 1.6, 1.8 Å a coupled-cluster amplitude is over 0.25, so one determinant describes the pair poorly, and MP2 and CCSD(T) are less sure there.", "At 1.2, 1.3, 1.4, 1.5, 1.6, 1.8 Å MP2 is over 1.5 eV and over 10% from CCSD(T), so its second order isn't enough there."]}, "run_times": ["a free atom's levels in PySCF, in r²SCAN and then Hartree–Fock, to choose its frozen core, 2 runs (1 atoms): 9 to 37 s each on 16 vCPUs (AMD EPYC).", "all-electron runs of a free atom in PySCF: a search of its configurations in r²SCAN, and then LDA, PBE0, ωB97M-V, Hartree–Fock, MP2 and CCSD(T), 2 runs (1 atoms): 88 to 388 s each on 16 vCPUs (AMD EPYC, Intel Xeon).", "all-electron runs of the pair at each distance in PySCF: a search of its configurations in r²SCAN, and then LDA, PBE0, ωB97M-V, Hartree–Fock, MP2 and CCSD(T) (2 atoms): 14,364 s on 32 vCPUs (Intel Xeon).", "a search of the pair's configurations, in all-electron Hartree–Fock in PySCF (2 atoms): 10,934 s on 16 vCPUs (Intel Xeon).", "all-electron runs of a free atom in PySCF, from each high-spin filling of its s and d orbitals: r²SCAN, LDA, PBE0, ωB97M-V, Hartree–Fock, MP2 and CCSD(T), 2 runs (1 atoms): 106 to 281 s each on 16 vCPUs (AMD EPYC, Intel Xeon).", "all-electron r²SCAN single points without spin in PySCF, of the pair and its atoms (2 atoms): 363 s on 16 vCPUs (AMD EPYC)."]}